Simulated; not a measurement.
{"formula": "EuNi2GeSi", "space_group": "I4mm", "property": "band gap", "method": {"name": "HSE06, without phonons or spin–orbit coupling", "program": "dft", "known_error": "In our tests HSE06 closed several narrow gaps, of up to 0.3 eV, and an optical one of 0.75 eV. A zero can also be false where the real crystal has a lower symmetry."}, "notes": ["The remaining notes are on the crystal's structure and ground state.", "r²SCAN puts Eu's filled 4f levels too high, which narrows the gap of a compound of divalent Eu or closes it, and its volume can be 5% too small. It also binds trivalent Eu too weakly, by about 0.6 eV for each Eu atom beyond its usual error, in our test against measurement.", "r²SCAN can choose the wrong magnetic order in a metal."], "structure": {"cell": {"a": 4.05, "c": 9.871}, "sites": [["Eu", "2a", 0, 0, 0], ["Ni", "4b", 0, 0.5, 0.2451], ["Ge", "2a", 0, 0, 0.3694], ["Si", "2a", 0, 0, 0.6363]], "relaxed_in": "r²SCAN", "starting_structure": "a calculated one from the Materials Project"}, "values": {"band_gap_eV": 0.0}, "ground_state": {"method": "r²SCAN", "program": "dft", "energy_above_hull_meV_per_atom": 22, "band_gap_eV": 0.0, "magnetic_order": "antiferromagnetic"}, "run_times": {"this_property": ["HSE06 single point with band energies (10 atoms, 90 k-points, bands at 11 k-points, spin-polarised): 2.4 min on 16 vCPUs (Intel Xeon).", "PBEsol+U single point, 2 runs (10 atoms, 3×3×3 k-mesh, spin-polarised): 10 s each on 4 vCPUs (Intel Xeon).", "PBEsol+U search for the lowest filling of the orbitals (10 atoms, 3×3×3 k-mesh, spin-polarised, light settings): 22 s on 4 vCPUs (Intel Xeon).", "HSE06 single point with band energies (10 atoms, 90 k-points, bands at 11 k-points, spin-polarised): 3.5 h on 16 vCPUs (Intel Xeon).", "Together these used 56 vCPU-hours."]}}